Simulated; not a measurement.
{"formula": "Cu3Sn", "space_group": "P6_3/mmc", "property": "dilute substitutional solute", "of": {"solute": "La"}, "method": {"name": "r²SCAN supercell, relaxed in a fixed cell and corrected for its strain", "program": "dft", "known_error": "In pure non-magnetic metals, plain r²SCAN missed 22 measured heats of solution by 0.13 eV on average and up to 0.5, 32 changes of volume by 0.6 Å³ and up to 3.8, with transition metals' the worst, and 18 bindings with a vacancy by 0.07 eV and up to 0.2, and all three heats at saturation were 0.3 to 0.7 eV too high; no compound was checked."}, "notes": ["One atom of La took the place of one of Sn or Cu in a supercell of 48 atoms that repeats every 9.5 Å, and the atoms were relaxed in the fixed cell. Each of two unlike sites was calculated.", "The values leave out spin–orbit coupling.", "The remaining notes are on the crystal's structure and ground state.", "r²SCAN puts grey tin, the reference for Sn, about 0.1 eV per atom too far below white tin, the metal (against the real difference in Mehl et al., arXiv:2010.07168). So a metal's formation energy can be about 0.1 eV too high for each Sn atom, as our fit to measured intermetallics also finds, with a wide scatter. That changes its energy above the hull only where elemental Sn is a competing phase."], "caution": "Some of these results are doubtful; see the notes after them.", "values": {"replaces": "Sn", "heat_of_solution_from_its_element_eV": 0.01, "chemical_potential_of_the_replaced_atom_for_that_heat_from_its_element_eV": 0.0, "heat_of_solution_at_saturation_eV": 2.61, "change_of_volume_Å3_per_solute_atom": 17.4}, "structure": {"cell": {"a": 5.512, "c": 4.27}, "sites": [["Cu", "6h", 0.8446, 0.6892, 0.25], ["Sn", "2c", "1/3", "2/3", 0.25]], "relaxed_in": "r²SCAN", "starting_structure": "a calculated one from the Materials Project"}, "ground_state": {"method": "r²SCAN", "program": "dft", "energy_above_hull_meV_per_atom": 26, "magnetic_order": "none"}, "notes_on_the_results": {"notes": ["Its heat of solution on Sn is 0.01 eV, counted from double hcp La (space group P6_3/mmc). By these energies the host lies above a mixture of other phases, and so can't grow in equilibrium. The conditions that those would set stand in for its growth, with a chemical potential, counted from the element at 0 K, of 0.00 eV for Sn. The heat would be 1.27 eV on Cu. At saturation the heat on Sn is 2.61 eV, with chemical potentials, counted from the elements at 0 K, of −2.61 eV for La and 0.00 eV for Sn, in equilibrium with elemental Cu, elemental Sn and solid LaCu₉Sn₄ (structure by analogy). That heat depends on how stable solid LaCu₉Sn₄ really is, for which only a predicted structure was used. The higher the heat at saturation, the less dissolves. The host lies 26 meV per atom above its competing phases of other formulas, and is taken as level with them for the chemical potentials, which is a convention: setting them by the host and some of those phases could move a heat by many times that much.", "With the La on Sn, relaxing moves the nearest atoms: 12 Cu by 0.15 to 0.34 Å outwards. The La ends 0.02 Å off the site, and as nearest neighbours has 12 Cu at 2.93 to 3.05 Å. By the cell's stress and the host's bulk modulus, each atom of La would swell the crystal by 17.4 Å³, or 124% of a mean atom's volume. For the fixed cell's strain, 0.12 eV has been taken off its energy there. For a large misfit, larger cells changed the heats by up to 0.2 eV in our three tests, and may change them by more. This state has no moments, and no run started with one on the solute.", "On Cu the La would change the volume by +32.2 Å³, and has 9 Cu at 2.78 to 3.10 Å and 4 Sn at 3.00 to 3.13 Å.", "No site between the atoms was calculated. Each cell was relaxed again after the La had been pushed 0.3 Å off its place, so that no symmetry could hold it. That lowered the cell's energy by 0.07 eV for the lone La on Cu, and the results above are for that form. A lower form may still have been missed. Zero-point motion and the entropy of vibrations are left out."]}, "run_times": {"this_property": ["Choice of a supercell: 2 s on 16 vCPUs (Intel Xeon).", "r²SCAN single point, 3 runs (8 atoms, 1,296 k-points): 19 to 21 s each on 4 vCPUs (AMD EPYC), summing to 59 s.", "r²SCAN single point, 6 runs (48 atoms): from 56 s (3×3×3 k-mesh, spin-polarised) to 7.7 min (6×6×6 k-mesh) on 16 vCPUs (AMD EPYC), summing to 19 min.", "r²SCAN relaxation in a fixed cell, 7 runs (48 atoms, 3×3×3 k-mesh): from 59 s to 2.1 min (both of those: 6 steps) on 16 vCPUs (AMD EPYC), summing to 10 min.", "Together these used 7.9 vCPU-hours.", "Its runs, timed or not, include those on the perfect crystal, but not any shared ones behind its elements' energies and its competing phases."]}}